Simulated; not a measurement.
{"formula": "CoSe2", "space_group": "C2/m", "property": "magnetic moments under pressure", "method": {"name": "r²SCAN, from cells of slightly less and more volume with the shape and atoms relaxed, at 0 K", "program": "dft", "known_error": "In our tests of r²SCAN on three strongly magnetic metals, the net moment's fall with pressure was within 12% of the measured one in two of them, but three times too small in YFe₂, and in 29 crystals whose d ln m/d ln V was 1 or more, another meta-GGA found no magnetic order in half, and typically differed by a factor of two in the rest."}, "notes": ["The remaining notes are on the crystal's structure and ground state.", "Without a U, r²SCAN can turn an insulating sulfide or selenide with moments into a metal, as r²SCAN did GaV₄S₈ in our tests, though most such metals had no gap in HSE06 either.", "r²SCAN can give a metal moments that are too large, or that the real one lacks, and can choose the wrong order."], "caution": "The crystal's structure or ground state is in some doubt; see the notes after the results.", "structure": {"cell": {"a": 17.817, "b": 3.55, "c": 4.891, "beta": 90.36}, "sites": [["Co", "2a", 0, 0, 0], ["Co", "4i", 0.3414, 0, 0.4811], ["Se", "4i", 0.1207, 0, 0.7991], ["Se", "4i", 0.2153, 0, 0.2713], ["Se", "4i", 0.4569, 0, 0.7077]], "relaxed_in": "r²SCAN", "starting_structure": "a calculated one from the Open Quantum Materials Database"}, "values": {"log_moment_slope_with_log_volume": 6.07, "hydrostatic_bulk_modulus_GPa": 95.3}, "ground_state": {"method": "r²SCAN", "program": "dft", "energy_above_hull_meV_per_atom": 20, "magnetic_order": "antiferromagnetic", "kind_of_order_is_decided_in_this_method": false}, "notes_on_the_results": {"notes": ["With 2% less and more volume (steps of 0.02 in ln V), and the shape and atoms relaxed, in the same magnetic order, the pressure changes by +2.00 and −1.81 GPa, which is a bulk modulus of 95.3 GPa. Each 1% of volume changes a by 0.22%, b by 0.30% and c by 0.48%, and the angles too.", "The integral of the spin density's size, which is 0.12 μB per atom, changes by −11.87% when squeezed and by +12.39% when stretched, so d ln m/d ln V is 6.07.", "The remaining notes are on the crystal's structure and ground state.", "The crystal lies 20 meV per atom above another structure of this formula, one from the Materials Project in space group Pnnm.", "The magnetic order is undecided, since the lowest states are too close to rank with confidence."]}, "run_times": {"this_property": ["r²SCAN relaxation in a fixed cell, 7 runs (18 atoms, 280 k-points, spin-polarised): from 45 s (4 steps) to 2.1 min (5 steps) on 16 vCPUs, summing to 10 min."]}}